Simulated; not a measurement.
{"material": "amorphous SiO₂/largely crystalline HfO₂ with an oxide layer of 75% Dy and 25% Tl", "family": "dipole layers between amorphous silica and largely crystalline hafnia", "design": {"dopant": "Tl", "codopant": "Dy", "share": 75}, "added_cations_1e14_per_cm2": {"Dy": 5.44, "Tl": 1.81}, "method": "Learned potentials made this structure. NEP89 quenched the two films, and PET-MAD relaxed them, and then, with every mass set to 25 u, melted the middle of the stack at 5000 K, held it at 3200 K for 4.5 ps, cooled it to 1400 K in 9 ps and then to 100 K, and relaxed it. r²SCAN in our DFT code at 500 eV (PAW, Γ point, dipole correction) then relaxed it for up to 12 steps, towards 0.12 eV/Å. Atoms tagged 0 stayed where the potentials put them, and those tagged 2 moved as one body. The undoped stacks' and crystalline oxides' values were calculated beforehand in our DFT code, with the same PAW files. A threshold shift is the vacuum step of a blank, which is the same stack with a layer of HfO₂, less this stack's. The learned potential is poor for open 4f shells, so it melted Y in place of Dy, and only the DFT relaxation tells the two apart. There Dy is trivalent, with its 4f electrons held in the core, so their levels are left out of the gap.", "check_against_measurements": "This method missed its check: for six elements, differences between mean shifts were 0.32 V off, where 0.25 was allowed and predicting no change gives 0.44. That supports a large change's direction, and not its size. The other quantities are unchecked. Measured with Dy alone, in other stacks: about −0.25 V from a 1 nm cap, of which an unknown share reached the interface (Van Elshocht et al., Journal of Vacuum Science and Technology B 27, 209, 2009). No measured shift was compared for Tl.", "limits": "There is no silicon channel, gate metal or fixed charge, and the layer was put at the interface by hand. The potentials have no explicit long-range electrostatics. PET-MAD's energies favour large dipoles more than r²SCAN's do, so it probably exaggerates differences between layers. The slab's free faces can set its gap. The melt's height is fixed by an assumed volume for each oxide, which the added thickness mostly repeats.", "note": "This is one small glass. Its step scatters from glass to glass by 0.6 to 1.2 V, depending on the layer, so only the mean of many is a prediction. A state's shares are as our DFT code divides it among the atoms, and another division would give other shares.", "caution": "Some of these results are doubtful; see the notes after them.", "zero_of_the_shifts": "The blank only adds HfO₂ to HfO₂, which should shift nothing, yet its vacuum step lies 0.26 ± 0.05 V from that of the stack with no layer, for an unknown cause. So the zero of these shifts is unsure by about that much, and those from the blank were mostly more negative than the measured ones.", "threshold_shift_of_all_cells_V": {"mean": -0.504, "standard_error": 0.078, "cells": 124, "mean_from_the_stack_with_no_layer": -0.222}, "r2SCAN": {"vacuum_step_hafnia_less_silica_eV": -0.478, "slab_gap_eV": 4.141, "highest_filled_state_shares": {"Si": 0.0, "O": 0.96, "Hf": 0.04, "Tl": 0.0, "Dy": 0.0}, "lowest_empty_state_shares": {"Si": 0.0, "O": 0.43, "Hf": 0.56, "Tl": 0.0, "Dy": 0.01}, "threshold_shift_V": -1.434, "largest_force_left_eV_per_angstrom": 0.103, "dopants": {"Dy": {"effective_coordination_number": 5.22, "oxygen_bond_angstrom": 2.269, "share_of_its_oxygens_on_Si": 0.39, "share_of_its_oxygens_on_Hf": 0.61}, "Tl": {"effective_coordination_number": 4.88, "oxygen_bond_angstrom": 2.815, "share_of_its_oxygens_on_Si": 0.8, "share_of_its_oxygens_on_Hf": 0.2}}, "Si_O_Si_bridges": 44, "oxygens_on_one_Si": 8, "O_O_bonds": 0}, "structure_from_the_learned_potentials": {"cell_angstrom": [10.5, 10.5, 29.0], "elements": "Si Si O O O O Si Si O Si Si Si O O Si O O O O O Si Si Si O Si Si O O Si Si O Si O O O O O Si Si O O O O O O O O O O O Si O Si O O O Si O O O Si O O O O O O O O Si Si O O O O O O O O Hf Hf O Hf Hf O O Hf O O Hf Hf O O O Hf O O O O O O O Hf O O Hf Hf Hf Hf O O Hf Hf O O O Hf Hf O O O O O O Hf O O Hf Hf O O O O Hf O O Hf O O O Hf O Hf O O Tl O O Dy O O O Dy O O O Dy O Dy Dy Tl Dy", "tags": "010100010111011111010101011000001110111100011011101101011010000110011010122222112222222112211212121211111112222112212221112122121212211111221111111111111111111111", "positions_angstrom": [[0.085, 1.847, 6.238], [0.94, 7.969, 9.203], [5.733, 1.923, 8.9], [4.128, 0.476, 14.162], [9.48, 2.924, 5.607], [9.494, 8.159, 6.178], [8.336, 3.964, 6.234], [1.501, 7.784, 13.53], [6.788, 7.422, 5.948], [2.939, 3.991, 11.134], [6.96, 2.024, 10.032], [2.619, 10.46, 14.765], [6.843, 3.628, 5.659], [5.268, 7.157, 12.152], [5.304, 8.348, 11.044], [4.06, 5.609, 14.152], [7.319, 4.904, 12.899], [9.069, 10.075, 12.084], [8.656, 5.58, 6.129], [6.727, 8.588, 10.311], [0.212, 9.227, 6.529], [0.089, 5.144, 10.288], [4.4, 2.756, 8.506], [1.574, 4.832, 10.814], [8.275, 7.118, 6.61], [7.749, 7.421, 9.82], [2.613, 7.102, 12.548], [4.267, 8.167, 5.167], [3.259, 9.254, 5.917], [3.869, 7.798, 8.285], [1.657, 8.867, 5.806], [5.261, 3.991, 5.92], [2.615, 3.105, 12.451], [7.195, 6.004, 10.338], [0.01, 7.986, 12.898], [4.216, 2.88, 5.295], [4.835, 9.622, 11.942], [7.825, 0.622, 12.551], [5.2, 9.841, 13.517], [3.535, 3.209, 9.817], [1.594, 2.156, 5.689], [10.28, 0.24, 6.042], [2.362, 7.375, 8.713], [4.429, 8.013, 9.76], [2.052, 9.309, 13.794], [8.092, 7.309, 8.23], [8.409, 1.599, 9.38], [1.391, 6.967, 14.902], [7.235, 3.508, 10.626], [3.715, 9.208, 7.487], [7.769, 4.872, 11.37], [8.986, 7.823, 10.75], [5.203, 6.975, 5.846], [9.413, 5.168, 11.424], [8.313, 3.641, 7.814], [0.761, 8.859, 10.601], [9.941, 8.767, 11.592], [0.012, 2.103, 7.84], [0.148, 6.506, 9.375], [4.516, 6.73, 7.286], [3.172, 1.799, 5.966], [5.078, 5.465, 5.22], [3.427, 1.845, 7.577], [4.053, 5.088, 11.51], [10.172, 3.743, 9.604], [3.462, 0.288, 5.41], [4.916, 3.97, 7.532], [5.07, 8.61, 14.524], [6.855, 0.998, 11.279], [9.313, 2.744, 8.708], [4.016, 6.224, 12.659], [0.502, 9.185, 8.148], [8.948, 2.551, 20.19], [4.426, 4.272, 22.021], [1.949, 2.516, 23.778], [4.758, 6.021, 23.832], [10.008, 2.514, 23.833], [1.949, 6.019, 23.779], [5.749, 3.116, 15.395], [7.73, 5.84, 17.738], [3.315, 9.518, 22.305], [7.198, 9.52, 23.777], [5.903, 7.767, 23.407], [0.652, 4.264, 23.408], [4.426, 0.769, 22.021], [1.898, 7.769, 21.82], [0.651, 7.765, 23.407], [0.627, 3.826, 15.436], [6.44, 1.072, 17.943], [0.654, 0.765, 23.408], [8.566, 9.517, 22.305], [9.196, 4.326, 18.205], [3.606, 9.442, 20.17], [9.678, 0.766, 22.02], [2.613, 2.521, 18.615], [7.148, 7.765, 21.82], [9.399, 0.991, 18.154], [1.949, 9.517, 23.778], [9.073, 9.518, 20.248], [7.2, 6.02, 23.78], [6.332, 6.191, 19.42], [1.416, 4.304, 18.219], [5.504, 4.374, 19.999], [4.086, 4.26, 18.563], [3.734, 2.408, 20.254], [9.971, 7.736, 19.707], [2.624, 5.987, 18.606], [3.314, 6.021, 22.306], [5.901, 0.768, 23.408], [4.757, 9.518, 23.832], [7.196, 2.517, 23.777], [2.582, 9.471, 18.352], [7.905, 2.407, 18.361], [10.009, 6.015, 23.83], [1.898, 4.268, 21.822], [4.191, 7.868, 18.16], [8.565, 2.515, 22.306], [8.565, 6.016, 22.305], [4.755, 2.521, 23.833], [6.204, 9.502, 19.758], [3.441, 2.713, 16.546], [0.904, 9.314, 19.44], [9.676, 4.264, 22.021], [6.31, 2.558, 19.96], [3.315, 2.52, 22.305], [7.148, 0.767, 21.821], [3.943, 0.72, 18.301], [5.9, 4.269, 23.409], [10.386, 4.312, 19.826], [7.145, 4.269, 21.822], [3.828, 6.086, 20.262], [1.898, 0.77, 21.82], [9.676, 7.767, 22.018], [5.2, 7.87, 19.923], [9.238, 7.217, 17.897], [0.91, 6.193, 19.739], [5.334, 0.775, 19.797], [1.827, 7.567, 17.579], [4.427, 7.77, 22.019], [10.008, 9.515, 23.832], [10.428, 0.652, 19.771], [8.937, 5.986, 20.257], [4.974, 4.463, 16.686], [8.486, 2.439, 16.324], [8.555, 5.451, 15.861], [0.511, 1.74, 11.883], [1.636, 1.231, 14.829], [6.581, 4.071, 17.984], [3.767, 7.441, 15.899], [0.941, 2.501, 19.875], [3.062, 9.791, 16.195], [1.457, 0.871, 18.006], [2.587, 3.608, 14.648], [8.499, 1.889, 13.26], [3.164, 5.46, 16.568], [5.97, 6.193, 16.53], [0.051, 1.858, 16.392], [6.74, 10.42, 13.595], [4.994, 1.136, 16.371], [7.78, 3.574, 14.636], [7.518, 7.211, 14.179], [0.214, 5.767, 16.426]]}, "structure_after_r2SCAN": {"cell_angstrom": [10.5, 10.5, 29.0], "elements": "Si Si O O O O Si Si O Si Si Si O O Si O O O O O Si Si Si O Si Si O O Si Si O Si O O O O O Si Si O O O O O O O O O O O Si O Si O O O Si O O O Si O O O O O O O O Si Si O O O O O O O O Hf Hf O Hf Hf O O Hf O O Hf Hf O O O Hf O O O O O O O Hf O O Hf Hf Hf Hf O O Hf Hf O O O Hf Hf O O O O O O Hf O O Hf Hf O O O O Hf O O Hf O O O Hf O Hf O O Tl O O Dy O O O Dy O O O Dy O Dy Dy Tl Dy", "tags": "010100010111011111010101011000001110111100011011101101011010000110011010122222112222222112211212121211111112222112212221112122121212211111221111111111111111111111", "positions_angstrom": [[0.085, 1.847, 6.238], [0.946, 7.966, 9.196], [5.733, 1.923, 8.9], [4.376, 0.546, 14.071], [9.48, 2.924, 5.607], [9.494, 8.159, 6.178], [8.336, 3.964, 6.234], [1.752, 7.984, 13.348], [6.788, 7.422, 5.948], [3.019, 4.074, 11.065], [6.974, 2.048, 10.008], [2.882, 10.519, 14.675], [6.843, 3.628, 5.659], [5.439, 7.257, 12.001], [5.428, 8.466, 10.929], [4.2, 5.728, 13.85], [7.341, 4.909, 12.881], [9.153, 10.105, 12.027], [8.656, 5.58, 6.129], [6.828, 8.671, 10.164], [0.212, 9.227, 6.529], [0.1, 5.128, 10.305], [4.4, 2.756, 8.506], [1.567, 4.799, 10.869], [8.275, 7.118, 6.61], [7.817, 7.436, 9.819], [2.781, 7.319, 12.277], [4.267, 8.167, 5.167], [3.259, 9.254, 5.917], [3.869, 7.798, 8.285], [1.657, 8.867, 5.806], [5.261, 3.991, 5.92], [2.94, 3.206, 12.412], [7.238, 6.029, 10.319], [0.185, 8.08, 12.886], [4.216, 2.88, 5.295], [5.028, 9.741, 11.846], [7.998, 0.726, 12.47], [5.432, 9.928, 13.407], [3.514, 3.223, 9.767], [1.594, 2.156, 5.689], [10.28, 0.24, 6.042], [2.362, 7.375, 8.713], [4.465, 8.109, 9.72], [2.241, 9.539, 13.546], [8.092, 7.309, 8.23], [8.403, 1.595, 9.346], [1.852, 7.175, 14.726], [7.231, 3.542, 10.574], [3.715, 9.208, 7.487], [7.775, 4.884, 11.353], [9.016, 7.802, 10.826], [5.203, 6.975, 5.846], [9.424, 5.15, 11.433], [8.313, 3.641, 7.814], [0.79, 8.877, 10.565], [10.006, 8.786, 11.585], [0.012, 2.103, 7.84], [0.161, 6.502, 9.394], [4.516, 6.73, 7.286], [3.172, 1.799, 5.966], [5.078, 5.465, 5.22], [3.427, 1.845, 7.577], [4.089, 5.272, 11.198], [10.175, 3.762, 9.574], [3.462, 0.288, 5.41], [4.916, 3.97, 7.532], [5.359, 8.678, 14.382], [6.926, 1.045, 11.271], [9.313, 2.744, 8.708], [4.132, 6.366, 12.382], [0.502, 9.185, 8.148], [9.543, 2.545, 19.962], [5.095, 4.18, 21.774], [2.619, 2.424, 23.531], [5.428, 5.929, 23.585], [10.677, 2.422, 23.586], [2.619, 5.927, 23.532], [6.377, 3.1, 15.241], [8.4, 5.761, 17.574], [3.985, 9.426, 22.058], [7.868, 9.428, 23.53], [6.573, 7.675, 23.16], [1.321, 4.172, 23.161], [5.095, 0.677, 21.774], [2.567, 7.677, 21.573], [1.32, 7.673, 23.16], [1.193, 4.02, 15.214], [7.05, 0.992, 17.701], [1.323, 0.673, 23.161], [9.236, 9.425, 22.058], [9.928, 4.228, 17.897], [4.267, 9.402, 19.922], [10.347, 0.674, 21.773], [3.268, 2.382, 18.398], [7.818, 7.673, 21.573], [10.027, 0.962, 17.969], [2.619, 9.425, 23.531], [9.729, 9.419, 20.002], [7.869, 5.928, 23.533], [6.951, 6.14, 19.184], [2.074, 4.117, 17.975], [6.204, 4.291, 19.805], [4.736, 4.155, 18.413], [4.354, 2.218, 20.012], [10.632, 7.642, 19.507], [3.233, 5.832, 18.39], [3.984, 5.929, 22.059], [6.57, 0.676, 23.161], [5.427, 9.426, 23.585], [7.865, 2.425, 23.53], [3.187, 9.386, 18.116], [8.493, 2.292, 18.163], [10.678, 5.923, 23.583], [2.568, 4.176, 21.575], [4.73, 7.791, 17.89], [9.234, 2.423, 22.059], [9.235, 5.924, 22.058], [5.425, 2.429, 23.586], [6.84, 9.388, 19.485], [4.081, 2.632, 16.36], [1.551, 9.172, 19.224], [10.345, 4.172, 21.774], [6.906, 2.439, 19.75], [3.985, 2.428, 22.058], [7.817, 0.675, 21.574], [4.587, 0.565, 17.964], [6.57, 4.177, 23.162], [11.018, 4.189, 19.601], [7.815, 4.177, 21.575], [4.45, 6.024, 20.018], [2.568, 0.678, 21.574], [10.346, 7.675, 21.771], [5.784, 7.788, 19.642], [9.873, 7.178, 17.696], [1.545, 6.046, 19.517], [5.928, 0.637, 19.531], [2.374, 7.37, 17.347], [5.096, 7.678, 21.772], [10.677, 9.423, 23.585], [11.09, 0.534, 19.543], [9.553, 5.867, 19.981], [5.634, 4.393, 16.569], [9.06, 2.434, 16.119], [9.153, 5.49, 15.66], [0.96, 1.566, 12.102], [1.966, 1.327, 14.822], [7.26, 4.01, 17.853], [4.066, 7.386, 15.636], [1.56, 2.4, 19.68], [3.28, 9.645, 15.977], [2.082, 0.761, 17.895], [3.163, 3.73, 14.555], [8.769, 1.997, 13.035], [3.813, 5.332, 16.339], [6.642, 6.077, 16.329], [0.655, 2.217, 16.428], [6.933, 10.595, 13.591], [5.663, 1.114, 16.062], [8.359, 3.656, 14.469], [7.752, 7.198, 14.144], [0.759, 5.924, 16.221]]}, "notes_on_the_results": {"known_limit": "Where our DFT code holds a lanthanide's 4f shell in the core, it uses pslibrary's PAW files with an added f projector. That projector was set by agreement with VASP, so a repeat in VASP isn't wholly independent. "}, "run_times": ["melt and quench of 2 cells with the learned potential PET-MAD, 64 runs (162 atoms): 2,609 to 7,715 s each on 4 vCPUs (AMD EPYC, Intel Xeon).", "r²SCAN relaxation in our DFT code, 124 runs (162 atoms): 99 to 851 s each on 16 vCPUs (AMD EPYC, Intel Xeon).", "HSE06 single point in our DFT code, 4 runs (162 atoms): 441 to 795 s each on 16 vCPUs (AMD EPYC, Intel Xeon)."]}